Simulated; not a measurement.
{"formula": "Ba2MnMoO6", "space_group": "Fm-3m", "property": "lattice thermal conductivity", "of": {"temperature_K": 600}, "method": {"name": "the phonons' Boltzmann equation with three-phonon, four-phonon and isotope scattering but none by spins, and wave-like tunnelling between branches, on forces from r²SCAN+U", "program": "The DFT code, phono3py 4.13 and FourPhonon 1.3, with our own scripts for the force constants", "known_error": "In our test of r²SCAN near 300 K on 7 crystals with such strongly damped phonons, it was typically a factor of 1.4 from the measured value, and mostly too low. None of those was a metal or a magnet, or held hydrogen."}, "notes": ["The conductivity is a mean over directions, for the perfect lattice as it is at 0 K, whether or not that survives to this temperature.", "The force constants were fitted to the forces in 26 randomly displaced supercells, with Born charges found by perturbation theory with PBEsol+U, on the crystal as relaxed in that, with a U of 3.9 eV on Mn and 4.38 eV on Mo.", "The strongest bonds set the cubic forces' share, which says little of a loosely held atom.", "The carriers' medians are weighted by the heat that each mode carries, and that of the free path needn't be the product of the other two. These medians follow whichever modes still carry the heat, so more scattering can raise them.", "Branches are counted from the lowest at each wavevector.", "The phonons' mesh has 729 wavevectors, and a listed mode's share of the heat is that of all its equivalent wavevectors together. The modes nearest Γ also stand for the longer waves that the mesh misses, so their shares, and those of the lowest frequencies, depend on the mesh. The four-phonon rates are sampled at random, so the lifetime and share of a mode that is scattered mostly that way can be far off.", "Tunnelling between branches is in the conductivity, and is left out of the shares of the heat and of the medians.", "The grains' walls are taken to scatter every phonon.", "The heat capacity and the diffusivity too are the vibrations' alone.", "Wavevectors q are in the reciprocal axes of the conventional cell.", "The remaining notes are on the crystal's structure and ground state.", "In our tests on oxides of divalent Mn or Ni, the gap in r²SCAN with a U was mostly too narrow, by up to 1.8 eV.", "r²SCAN+U can choose the wrong magnetic order, or give one to a crystal that really has none."], "caution": "Some of these results are doubtful; see the notes after them.", "structure": {"cell": {"a": 8.202}, "sites": [["Ba", "8c", 0.25, 0.25, 0.25], ["Mn", "4a", 0, 0, 0], ["Mo", "4b", 0.5, 0.5, 0.5], ["O", "24e", 0.2653, 0, 0]], "relaxed_in": "r²SCAN+U (U = 1.7 eV on Mn and 2.7 eV on Mo)", "starting_structure": "a measured one from the Crystallography Open Database"}, "values": {"conductivity_W_per_m_K": 2.0, "isotopically_pure_conductivity_W_per_m_K": 2.0, "conductivity_in_100_nm_grains_W_per_m_K": 1.8, "frequency_below_which_heat_is_carried_in_100_nm_grains_cm-1": {"50%": 81, "90%": 250}, "percent_of_heat_by_the_lowest_three_branches_in_100_nm_grains": 55, "lattice_thermal_diffusivity_mm2_per_s": 0.69, "isochoric_heat_capacity_MJ_per_m3_K": 2.84, "heat_carriers": {"median_free_path_nm": 4.6, "median_speed_km_per_s": 2.7, "median_lifetime_ps": 2.0, "percent_of_heat_capacity_that_carries_half_the_heat": 1.2}, "frequency_below_which_heat_is_carried_cm-1": {"50%": 73, "90%": 232}, "percent_of_heat_by_frequency_cm-1": {"0 to 50": 34, "50 to 100": 29, "100 to 150": 12, "150 to 200": 12, "200 to 250": 5, "250 to 300": 1, "300 to 350": 1, "350 to 400": 3, "over 400": 4}, "percent_of_heat_by_branch": {"1": 16, "2": 17, "3": 27, "4": 2, "5": 2, "6": 2, "7 to 30": 34}, "modes_that_carry_the_most_heat": [{"branch": 3, "at": "q = (1/9, 1/9, 1/9)", "equivalent_wavevectors": 8, "frequency_cm-1": 46, "speed_km_per_s": 5.7, "lifetime_ps": 9.2, "percent_of_heat": 12.6}, {"branch": 3, "at": "q = (1/3, 1/9, 1/9)", "equivalent_wavevectors": 24, "frequency_cm-1": 81, "speed_km_per_s": 4.4, "lifetime_ps": 2.8, "percent_of_heat": 4.7}, {"branch": 3, "at": "q = (2/9, 2/9, 0)", "equivalent_wavevectors": 12, "frequency_cm-1": 72, "speed_km_per_s": 4.8, "lifetime_ps": 3.5, "percent_of_heat": 4.0}, {"branch": 3, "at": "q = (2/9, 0, 0)", "equivalent_wavevectors": 6, "frequency_cm-1": 50, "speed_km_per_s": 5.3, "lifetime_ps": 4.2, "percent_of_heat": 3.4}, {"branch": 1, "at": "q = (1/9, 1/9, 1/9)", "equivalent_wavevectors": 8, "frequency_cm-1": 24, "speed_km_per_s": 3.0, "lifetime_ps": 8.0, "percent_of_heat": 3.0}, {"branch": 2, "at": "q = (1/9, 1/9, 1/9)", "equivalent_wavevectors": 8, "frequency_cm-1": 24, "speed_km_per_s": 3.0, "lifetime_ps": 8.0, "percent_of_heat": 3.0}, {"branch": 1, "at": "q = (2/9, 0, 0)", "equivalent_wavevectors": 6, "frequency_cm-1": 31, "speed_km_per_s": 3.2, "lifetime_ps": 10, "percent_of_heat": 3.0}, {"branch": 2, "at": "q = (2/9, 0, 0)", "equivalent_wavevectors": 6, "frequency_cm-1": 31, "speed_km_per_s": 3.2, "lifetime_ps": 10, "percent_of_heat": 3.0}], "heat_capacity_weighted_anharmonic_linewidth_percent_of_frequency": 7.1, "that_linewidth_without_four_phonon_scattering_percent": 4.6, "cubic_forces_at_classical_thermal_displacements_percent_of_harmonic": 24, "four_phonon_percent_of_heat_carrying_phonons_scattering": 22, "tunnelling_percent_of_conductivity": 27}, "ground_state": {"method": "r²SCAN+U", "program": "dft", "energy_above_hull_meV_per_atom": 0, "magnetic_order": "antiferromagnetic"}, "notes_on_the_results": {"notes": ["The forces are those of the antiferromagnetic state that was calculated, at 0 K. Its spins then have less symmetry than the crystal, so the fit averages the force constants over their domains, and misses the harmonic forces by 1.8%. Heat that the spins carry is left out, and so is their scattering of phonons. That scattering would lower the lattice's part, above all where the spins are disordered. In our test at 300 K, MnF₂, MnO and MnTe, and NiO and Fe₂O₃ with a U, came out at 0.7 to 1.4 times their measured conductivities, but Cr₂O₃ at 3.4 times.", "The conductivity would be 27% higher without four-phonon scattering, and unchanged in the relaxation-time approximation.", "Our own correction for the longest sound waves, which phono3py's mesh samples poorly, gives 10% of the conductivity.", "Tunnelling isn't calculated again for the mean values without four-phonon scattering, with one isotope of each element and in grains, but is held at 0.52 W/(m K).", "By the fitted force constants, the lowest optical mode at Γ is 93 cm⁻¹, with 100% of its kinetic energy on O; and the lowest mode of the waves that double the cell, at L, is 79 cm⁻¹, moving the atoms mostly across the wavevector, with 79% of its kinetic energy on Ba and 14% on Mo.", "At 600 K its phonons are strongly damped. Heat then also shifts their frequencies, which is left out, and can change the value by a third or more.", "A separate calculation of its harmonic spectrum, by frozen waves, found no imaginary mode at its own wavevectors."]}, "run_times": {"this_property": ["Drawing of randomly displaced supercells: 1 s on 4 vCPUs (AMD EPYC).", "r²SCAN+U single point, 2 runs (100 atoms, 6 k-points, spin-polarised): 4 s each on one H100 GPU.", "r²SCAN+U single point, 22 runs (spin-polarised): from 49 s (60 atoms, 2×2×2 k-mesh) to 11 min (100 atoms, 6 k-points) on 4 vCPUs, summing to 66 min.", "r²SCAN+U single point, 6 runs (spin-polarised): from 22 s (60 atoms, 12 k-points) to 2.5 min (100 atoms, 12 k-points) on 16 vCPUs, summing to 7.3 min.", "PBEsol+U single point, 2 runs (20 atoms, spin-polarised): 13 s (32 k-points) and 30 s (196 k-points) on 4 vCPUs (Intel Xeon).", "PBEsol+U relaxation (20 atoms, 32 k-points, spin-polarised, 5 steps): 10 s on 16 vCPUs (AMD EPYC).", "PBEsol+U single point with band energies (20 atoms, 196 k-points, bands at 40 k-points, spin-polarised): 15 s on 16 vCPUs (AMD EPYC).", "PBEsol+U single point with band energies, 2 runs (20 atoms, 196 k-points, spin-polarised): 26 s (bands at 18 k-points) and 1.7 min (bands at 11 k-points) on 4 vCPUs (AMD EPYC).", "PBEsol+U DFPT permittivity and Born charges with their ground state (20 atoms, 64 k-points, 128-point k-mesh for the field's response in a reduced basis, spin-polarised): 3.0 min on 16 vCPUs (Intel Xeon).", "phono3py and FourPhonon, phonon Boltzmann transport with three-phonon scattering and randomly sampled four-phonon processes, after a fit of force constants to given forces (10 atoms, 729 three-phonon q-points): 45 s on 16 vCPUs (AMD EPYC).", "Together these used 7.7 vCPU-hours and 8 s of an H100."]}}